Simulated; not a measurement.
{"formula": "Y4Pt3Au", "space_group": "Pmm2", "property": "orbital make-up of the electronic states", "method": {"name": "r²SCAN, with Löwdin's projections of the states", "program": "our DFT code", "known_error": "In our tests on 61 crystals, our DFT code and VASP agreed within 0.05 eV on a centre and 1 point on a share nine times in ten, but another choice of orbitals often changes a share by 10 to 60% of itself, and typically moves a centre by 0.1 eV, or by 0.3 for an early metal's d and 0.7 for a metal's p."}, "notes": ["Our DFT code projects the states on free atoms' orbitals, made orthogonal by Löwdin's method, and our own script averages over energy, so counts and shares are approximate.", "A shell's centre is the mean energy of the middle 80% of its filled states, over all its element's atoms, and its marks are the means around their 10% and 90% points. Its count includes its share of the bonds, so a formally empty shell has one too.", "Energies are from the Fermi level, and states are counted down to −12 eV, or −17 for Y 4d. A shell may have gaps between its marks, so its centre is a mean and needn't be a level. Weight in a distant band can pull a mark far out, and the centre too.", "Densities of states are of both spins, and are converged to about 5%, except beside narrow peaks and in dips. Those at the Fermi level are averaged over about 0.1 eV, so beside a steep edge they take in its tail.", "The rest of the states lies in shells that aren't named, such as most elements' outer s, or in no orbital, as between the atoms. Most metals' empty p shells aren't projected on, so their neighbours' counts and shares take in part of that weight.", "The d shell of Y is wide enough to take in part of the neighbours' states, so its weight in the filled states and at the Fermi level can be too high.", "These states are calculated without spin–orbit coupling, which would split Au 5d and Pt 5d."], "structure": {"cell": {"a": 3.771, "b": 4.511, "c": 10.599}, "sites": [["Y", "1a", 0, 0, 0], ["Y", "1b", 0, 0.5, 0.2836], ["Y", "1c", 0.5, 0, 0.502], ["Y", "1d", 0.5, 0.5, 0.7706], ["Pt", "1a", 0, 0, 0.7278], ["Pt", "1b", 0, 0.5, 0.5529], ["Pt", "1c", 0.5, 0, 0.2261], ["Au", "1d", 0.5, 0.5, 0.0531]], "relaxed_in": "r²SCAN", "starting_structure": "a calculated one from the Alexandria database"}, "values": {"filled_shells": {"Y 4d": {"electrons_per_atom": 2.0, "centre_eV": -2.6, "lower_mark_eV": -5.3, "upper_mark_eV": -0.2}, "Pt 5d": {"electrons_per_atom": 9.0, "centre_eV": -3.35, "lower_mark_eV": -4.6, "upper_mark_eV": -2.3}, "Au 5d": {"electrons_per_atom": 9.6, "centre_eV": -5.37, "lower_mark_eV": -5.8, "upper_mark_eV": -3.9}}, "states_at_the_fermi_level_per_eV_per_atom": 0.65, "mean_states_per_eV_per_atom_in_ranges_from_the_fermi_level": {"−1.5 to 0 eV": 0.4, "−0.3 to 0 eV": 0.67, "0 to 0.3 eV": 0.6, "0 to 1.5 eV": 0.66}, "shares_at_the_fermi_level_percent": {"Y 4d": 63, "Pt 5d": 7, "Au 5d": 1, "the rest": 30}, "states_at_the_fermi_level_per_eV_per_atom_of_its_element": {"Y 4d": 0.82, "Pt 5d": 0.12, "Au 5d": 0.049}}, "ground_state": {"method": "r²SCAN", "program": "our DFT code", "energy_above_hull_meV_per_atom": 7, "magnetic_order": "none"}, "notes_on_the_results": {"notes": ["Within 1.5 eV of the Fermi level the density of states, per eV and atom and averaged over about 0.1 eV, is highest (0.82) at +0.95 eV. Within 1.5 eV of the Fermi level it is lowest (0.12) at the lower end of that range."]}, "run_times": {"this_property": ["Our DFT code, r²SCAN single point with density of states (8 atoms, 320 k-points, 1,785-point k-mesh for the density of states): 43 s on 16 vCPUs (AMD EPYC)."]}}